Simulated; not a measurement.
{"material": "amorphous Ge₃₅As₂₄Se₄₁", "family": "selector and phase-change alloys", "design": {"base": "Se", "second": "Ge", "second_percent": 35, "third": "As", "third_percent": 24, "fourth": null, "fourth_percent": 0}, "nominal_atomic_percent": {"As": 24.0, "Ge": 35.0, "Se": 41.0}, "method": "One cell of this glass, which learned potentials quenched from the melt and DFT then relaxed. One cell's values scatter about the glass's. The melts were cooled under a load, which was chosen to bring six trial glasses near their measured densities. So fast a quench leaves more disorder than a real glass has, and the composition may really crystallise or unmix. VASP then calculated the cells in r²SCAN+rVV10 at one k-point, without spin. A cell counts as relaxed if no force is over 0.15 eV/Å. A learned potential proposes how the ions follow a strain or a field, and directions in which it slides are pinned. That can leave one cell's modulus a fifth too high. The moduli are Voigt's averages, an upper bound. Neighbours are counted within 0.4 Å of the sum of their covalent radii but not across four-membered rings, and their means are over the atoms. The mean bond length averages each kind of bond's median. The formation energy is from the elements' crystals and molecules, whose runs had their own cutoff and k-meshes, with no correction. The electrons' responses are plain r²SCAN's. The spectrum is of independent electrons on a finer mesh, with the empty bands raised by HSE06's shift. Tauc's line is fitted where α is 100,000 to 400,000 per cm. The index is at 1550 nm, from that spectrum alone. The index leaves out the defects' absorption, below the Tauc gap or under 0.25 eV in r²SCAN. A nearly gapless cell's index can be a fifth from the others'.", "check_against_measurements": {"summary": "Against measurements on chalcogenide films and glasses, this method's mean error, and its root-mean-square error in a change, were: density 3% low and 4% (32 cases, and 1 with no value); Young's modulus 14% low and 20% (32 cases); index 7% high and 11% (18 cases); dielectric constant κ 4% high and 24% (8 cases, and 2 with no value); Tauc gap 22% low and 29% (27 cases). Over amorphous materials of all sorts, they were 1% high and 2% for 50 bond lengths, and 1% high and 13% for 53 coordination numbers. Between like materials the Tauc gap did no better than predicting no change. There were too few cases to judge dielectric constant κ. No formation energy or thermal conductivity was compared.", "properties": {"density": {"bar": "met", "least_change_taken_as_resolved": "10%"}, "Young's modulus": {"bar": "missed, with an error in a change of 20%, against a bar of 13% and 44% for predicting no change", "least_change_taken_as_resolved": "22%"}, "refractive index": {"bar": "missed, with an error in a change of 11%, against a bar of 3.5% and 22% for predicting no change", "least_change_taken_as_resolved": "13%"}, "mean bond length": {"bar": "missed, with an error in a change of 2.7% among films, against a bar of 2% and 22% for predicting no change", "least_change_taken_as_resolved": "4%"}, "mean coordination number": {"bar": "missed, with an error in a change of 13% (15% among films), against a bar of 10% and 69% for predicting no change", "least_change_taken_as_resolved": "17%"}}, "failed": {"Tauc gap, between like materials": "an error in a change of 29%, against a bar of 9% and 24% for predicting no change"}}, "atoms_in_the_cell": {"As": 24, "Ge": 35, "Se": 41}, "density_g_per_cm3": 4.606, "youngs_modulus_gpa": 21.866, "mean_coordination": 2.94, "mean_bond_length_angstrom": 2.439, "formation_energy_ev_per_atom": -0.08, "static_dielectric_constant": 13.775, "refractive_index": 3.137, "tauc_gap_ev": 1.227, "bulk_modulus_gpa": 17.125, "shear_modulus_gpa": 8.494, "electronic_dielectric_constant": 8.912, "hse06_gap_between_levels_at_gamma_ev": 1.148, "failures": [], "structure_from_the_learned_potential": {"cubic_cell_side_angstrom": 13.864, "positions_angstrom": {"As": [[13.482, 10.898, 9.005], [7.958, 5.332, 2.502], [1.659, 8.918, 10.999], [1.133, 12.728, 9.834], [11.862, 11.301, 10.842], [3.334, 4.475, 0.831], [12.511, 12.279, 7.169], [12.694, 11.582, 3.164], [4.834, 10.416, 10.946], [4.901, 12.142, 12.67], [2.703, 10.959, 3.435], [4.158, 5.836, 2.758], [6.538, 13.252, 9.403], [8.768, 12.222, 8.809], [6.11, 7.624, 4.804], [11.753, 7.032, 2.924], [3.382, 8.051, 1.821], [11.382, 9.07, 11.826], [1.069, 12.471, 2.446], [0.841, 13.228, 6.577], [10.482, 7.277, 4.986], [4.855, 11.599, 8.729], [8.685, 4.165, 10.884], [8.467, 9.774, 8.92]], "Ge": [[5.415, 7.202, 12.866], [10.285, 5.373, 1.815], [7.988, 4.104, 8.554], [7.187, 13.717, 1.296], [0.579, 0.139, 4.287], [4.898, 1.964, 6.282], [11.241, 3.134, 1.973], [7.205, 9.691, 11.028], [8.214, 4.051, 4.653], [6.509, 6.508, 7.007], [1.096, 1.926, 7.332], [4.411, 12.73, 3.263], [0.087, 1.684, 11.729], [6.932, 0.734, 7.356], [5.917, 2.035, 1.623], [13.485, 7.634, 11.741], [0.615, 8.923, 6.139], [8.319, 7.367, 3.739], [10.511, 8.324, 1.279], [2.165, 5.843, 4.179], [0.544, 3.977, 4.096], [10.457, 1.456, 0.221], [6.272, 9.796, 7.855], [4.513, 13.858, 10.93], [7.731, 2.241, 11.943], [2.569, 11.685, 5.769], [0.075, 12.031, 11.941], [7.26, 12.655, 12.963], [2.294, 6.594, 0.119], [9.143, 0.734, 4.249], [3.532, 3.501, 10.165], [12.701, 10.548, 5.451], [10.722, 2.843, 10.041], [13.027, 5.331, 10.604], [0.643, 5.511, 7.272]], "Se": [[13.614, 7.604, 7.923], [11.734, 10.016, 0.133], [8.484, 2.947, 0.224], [13.822, 6.707, 0.062], [5.137, 7.806, 8.443], [13.375, 0.675, 9.631], [8.137, 12.639, 6.499], [3.135, 7.057, 11.732], [5.301, 8.851, 0.641], [8.742, 6.252, 7.776], [5.365, 2.005, 12.036], [8.771, 0.136, 11.609], [1.043, 4.364, 9.338], [10.22, 6.531, 13.573], [6.903, 1.964, 3.994], [2.858, 5.572, 6.426], [10.523, 9.63, 5.614], [8.947, 2.128, 7.59], [2.619, 9.779, 7.137], [8.452, 10.605, 12.809], [1.503, 10.352, 12.949], [5.729, 4.304, 7.706], [4.516, 13.104, 5.717], [6.504, 9.874, 5.498], [1.962, 2.11, 4.708], [12.91, 4.365, 5.909], [13.633, 0.035, 13.42], [7.254, 7.331, 11.464], [9.521, 13.65, 1.893], [8.514, 9.18, 2.2], [13.646, 3.36, 1.977], [12.401, 3.523, 12.174], [3.345, 1.607, 8.388], [12.119, 13.851, 3.815], [3.788, 0.679, 1.966], [11.385, 5.052, 8.95], [0.902, 7.867, 4.032], [5.407, 4.945, 13.545], [10.516, 2.905, 4.279], [6.522, 11.888, 2.704], [2.312, 2.35, 12.051]]}}, "structure_relaxed_by_dft": {"cubic_cell_side_angstrom": 13.98, "positions_angstrom": {"As": [[13.687, 10.781, 9.501], [8.088, 5.119, 2.904], [1.388, 9.413, 10.941], [1.021, 12.847, 10.057], [11.955, 11.315, 11.181], [3.601, 4.482, 0.83], [12.565, 12.587, 6.991], [13.155, 11.578, 2.98], [4.879, 10.477, 11.149], [4.896, 12.295, 12.795], [2.952, 11.0, 3.505], [4.124, 6.067, 2.712], [6.416, 13.337, 9.517], [8.703, 12.385, 8.924], [6.077, 7.654, 4.911], [11.773, 6.991, 3.128], [3.285, 8.123, 1.475], [11.45, 9.06, 12.088], [1.434, 12.504, 2.329], [0.756, 13.394, 6.4], [10.54, 7.573, 5.176], [4.825, 11.591, 8.908], [8.669, 4.256, 11.023], [8.496, 9.925, 9.088]], "Ge": [[5.54, 7.132, 12.881], [10.352, 5.254, 2.069], [7.961, 4.072, 8.696], [7.349, 13.804, 1.375], [0.731, 0.142, 4.05], [4.862, 1.95, 6.306], [11.355, 3.026, 2.013], [7.278, 9.826, 11.239], [8.594, 3.729, 4.966], [6.477, 6.51, 7.083], [1.043, 1.916, 7.156], [4.643, 12.792, 3.366], [13.976, 1.789, 11.76], [6.834, 0.713, 7.464], [6.189, 1.988, 1.915], [13.655, 7.833, 11.852], [0.506, 9.133, 6.11], [8.346, 7.295, 3.947], [10.518, 8.19, 1.417], [2.098, 6.056, 4.119], [0.507, 4.146, 4.026], [10.547, 1.49, 0.104], [6.3, 9.848, 8.008], [4.467, 0.069, 11.06], [7.727, 2.29, 12.058], [2.56, 11.831, 5.799], [0.006, 12.27, 12.241], [7.25, 12.798, 13.134], [2.529, 6.473, 13.77], [9.545, 0.301, 4.27], [3.41, 3.604, 10.065], [12.813, 10.848, 5.383], [10.843, 3.166, 10.12], [13.197, 5.567, 10.709], [0.536, 5.671, 7.252]], "Se": [[13.536, 7.753, 7.829], [11.8, 9.883, 0.322], [8.524, 2.915, 0.262], [0.17, 6.691, 13.916], [5.209, 7.818, 8.599], [13.328, 0.635, 9.742], [8.037, 12.729, 6.603], [3.502, 6.824, 11.635], [5.228, 8.952, 0.401], [8.747, 6.133, 7.683], [5.347, 2.17, 12.033], [8.713, 0.158, 11.706], [0.907, 4.433, 9.291], [10.33, 6.339, 13.878], [7.273, 1.66, 4.215], [2.747, 5.772, 6.405], [10.579, 10.007, 5.126], [8.871, 2.004, 7.885], [2.466, 9.965, 7.25], [8.474, 10.777, 13.073], [1.482, 10.579, 13.073], [5.705, 4.299, 7.785], [4.53, 13.221, 5.804], [6.586, 9.901, 5.643], [1.936, 2.24, 4.639], [12.974, 4.489, 5.845], [13.788, 0.262, 13.609], [7.47, 7.456, 11.602], [9.729, 13.686, 1.743], [8.375, 8.885, 2.147], [13.756, 3.496, 1.899], [12.478, 3.684, 12.229], [3.237, 1.589, 8.327], [12.491, 13.884, 3.226], [3.992, 0.664, 2.13], [11.369, 5.503, 9.254], [0.9, 8.124, 3.983], [5.821, 5.064, 0.042], [10.821, 2.547, 4.337], [6.773, 11.959, 2.82], [2.182, 2.587, 12.033]]}}, "run_times": ["melt and quench on a learned NEP in LAMMPS, and an anneal on PET-MAD-S 1.6, 6 runs (100 atoms): 1,101 to 1,367 s each on 4 vCPUs (AMD EPYC).", "r²SCAN+rVV10 relaxation in VASP, 6 runs (100 atoms): 531 to 1,602 s each on 16 vCPUs (AMD EPYC, Intel Xeon).", "r²SCAN response to a field in VASP, 4 runs (100 atoms): 1,903 to 8,130 s each on 16 vCPUs (AMD EPYC).", "r²SCAN+rVV10 force constants in VASP, 3 runs (100 atoms): 589 to 671 s each on 16 vCPUs (AMD EPYC).", "r²SCAN+rVV10 elastic constants in VASP, 6 runs (100 atoms): 697 to 1,219 s each on 16 vCPUs (AMD EPYC, Intel Xeon).", "HSE06 levels in VASP, 4 runs (100 atoms): 166 to 264 s each on 16 vCPUs (AMD EPYC).", "r²SCAN optical spectrum in VASP, 4 runs (100 atoms): 421 to 676 s each on 16 vCPUs (AMD EPYC, Intel Xeon).", "r²SCAN+rVV10 force constants in VASP, with no result: 452 s on 16 vCPUs (AMD EPYC)."]}